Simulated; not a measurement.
{"formula": "RbK2P", "space_group": "Fm-3m", "property": "refractive index and optical absorption", "method": {"name": "r²SCAN+rVV10 by independent particles, moved to HSE06's gap, without excitons, local fields, phonons or spin–orbit coupling", "program": "dft", "known_error": "In our tests on 54 crystals with direct gaps over 1.2 eV, it missed the refractive index measured below the gap by 3% on average, while Abbe numbers were about a quarter too high, and absorption near the edge was often only half the measured."}, "notes": ["The onsets share the error of HSE06's gap. In our tests on 150 semiconductors to which it gave 1 to 4 eV, HSE06 missed the measured gap by 0.3 eV on average, and was up to about 1 eV too narrow in ionic ones.", "The remaining notes are on the crystal's structure and ground state.", "The gap in r²SCAN+rVV10 is typically 20 to 30% too narrow, by our tests."], "caution": "Some of these results are doubtful; see the notes after them.", "values": {"refractive_index_at_long_wavelengths": 2.37, "electronic_permittivity": 5.62, "refractive_index_at_589_nm": 2.83, "abbe_number": null, "onset_of_direct_absorption_at_1_per_μm_eV": 1.88, "onset_above_band_gap_eV": 0.07, "onset_of_direct_absorption_at_10_per_μm_eV": 2.6, "direct_absorption_at_589_nm_per_μm": 3.9, "efficiency_of_an_ideal_solar_cell_0.5_μm_thick_by_direct_absorption_percent": 24.0}, "structure": {"cell": {"a": 7.912}, "sites": [["Rb", "4a", 0, 0, 0], ["K", "8c", 0.25, 0.25, 0.25], ["P", "4b", 0.5, 0.5, 0.5]], "relaxed_in": "r²SCAN+rVV10", "starting_structure": "a calculated one from the Alexandria database"}, "ground_state": {"method": "r²SCAN+rVV10", "program": "dft", "energy_above_hull_meV_per_atom": 4, "magnetic_order": "none"}, "notes_on_the_results": {"notes": ["Every transition is moved up by 0.17 eV, which makes the least direct gap 1.85 eV, as in HSE06. The band gap in HSE06 is 1.81 eV, and without phonons nothing is absorbed between the two.", "The transition across r²SCAN+rVV10's least direct gap, at Γ, is allowed: its Kane energy 2|p|²/m is 6.30 eV, as a mean over polarisations. That is summed over the 3 transitions within about 0.03 eV of the lowest.", "Up to 9 eV, the mean ε₂, smoothed by 0.1 eV, has peaks of 11 at 3.8 eV and 2.7 at 6.6 eV.", "Light of 589 nm lies above the direct gap, so the index there is the real part of a complex one, which we haven't tested and which can change fast with the wavelength. The index rises by 0.2735 from 656 to 486 nm, for an Abbe number of 6.7, which doesn't count, since the crystal absorbs at or near those wavelengths.", "Sunlight (AM1.5G) offers 19.5 mA/cm² above the band gap of 1.81 eV, of which a film 500 nm thick on a mirror, with no reflection at its front, absorbs 17.4. With only the radiative loss of a perfect absorber with that gap, a film's efficiency would be 24.0%.", "The remaining notes are on the crystal's structure and ground state.", "An estimate puts this formula's other structure higher. It rests on a stored DFT result in the DFT code's r²SCAN, shifted by a fit to the scale of the DFT code's r²SCAN+rVV10. Only the shift depends on a structure that a learned potential relaxed."]}, "run_times": {"this_property": ["HSE06 single point (4 atoms, 4×4×4 k-mesh): 6 s on 16 vCPUs (Intel Xeon).", "r²SCAN+rVV10 single point with independent-particle optics (4 atoms, 5×5×5 k-mesh, 39 bands, k·p interpolation between the k-points): 7 s on 4 vCPUs (AMD EPYC).", "r²SCAN+rVV10 single point with independent-particle optics (4 atoms, 5×5×5 k-mesh, 1 k-point for the optics, 9 empty bands): 4 s on 4 vCPUs (AMD EPYC).", "Together these used 2.3 vCPU-minutes."]}}